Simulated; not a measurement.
{"formula": "Ir6CuGa5", "space_group": "Cmmm", "property": "optical response and colour of a metal", "method": {"name": "r²SCAN", "program": "dft", "known_error": "In our tests on 21 metals, its reflectance near 633 nm missed the measured one by 4 percentage points in the median, but by 19 to 28 in copper, TiN and AuAl₂, and in an earlier test by 38 in VN."}, "notes": ["The spectrum is that of independent particles, without local fields or spin–orbit coupling. The free electrons' damping isn't calculated, but taken as 0.1 eV. The transitions between bands are smeared by 0.1 eV, and their lifetimes, which would smooth peaks and dips, are left out.", "A reflectance is a flat surface's at normal incidence, and the colour is that of its mirror reflection in daylight. They and ε are means over polarisations. The film is free-standing and has that mean ε, and the sunlight is AM1.5G. The sphere is far smaller than the wavelength, and a value for a range is a mean over photon energy.", "The lowest plasmon is taken as the first energy at which ε₁ rises through zero with an ε₂ under 2, or under 5 if that zero is sharp. The strongest peak of energy loss can lie far higher. Over 8 eV ε₁ often grazes zero, so the plasmon can be many eV wide, and another zero could have counted. Its energy hasn't been tested against measurement."], "values": {"unscreened_plasma_energy_of_free_electrons_eV": 5.22, "least_unscreened_plasma_energy_over_polarisations_eV": 5.01, "polarisation_of_plasmon_and_onset": "none, as they are those of the mean ε", "lowest_plasmon_eV": 20.18, "interband_onset_eV": null, "reflectance_percent": {"450 nm": 45, "550 nm": 47, "633 nm": 49, "650 nm": 49}, "permittivity_at_633_nm": {"ε1": 2.8, "ε2": 17}, "interband_ε2": {"0.5 eV": 29, "0.75 eV": 20, "1 eV": 19, "1.25 eV": 20, "1.5 eV": 18, "2 eV": 17, "3 eV": 14, "5 eV": 7.4}, "colour_CIELAB": {"L*": 74, "a*": 2, "b*": 2, "C*": 3}, "sunlight_absorbed_by_an_opaque_piece_percent": 46, "daylight_through_a_10_nm_film_percent": 28, "width_of_hyperbolic_range_eV": 0.0, "absorption_of_a_small_sphere_in_water_um2_per_um3": {"400 to 700 nm": 15, "700 to 1350 nm": 6.9}, "mean_interband_ε2_from_800_to_2500_nm": 20}, "structure": {"cell": {"a": 4.251, "b": 12.77, "c": 6.025}, "sites": [["Ir", "4k", 0, 0, 0.2557], ["Ir", "8n", 0, 0.3313, 0.249], ["Cu", "2b", 0.5, 0, 0], ["Ga", "2c", 0.5, 0, 0.5], ["Ga", "4i", 0, 0.161, 0], ["Ga", "4j", 0, 0.1676, 0.5]], "relaxed_in": "r²SCAN", "starting_structure": "a guess, made by putting other elements into another crystal's structure, and relaxing or resizing it with learned potentials"}, "ground_state": {"method": "r²SCAN", "program": "dft", "energy_above_hull_meV_per_atom": 0, "magnetic_order": "none"}, "notes_on_the_results": {"notes": ["The free electrons' plasma energy is 5.22 eV (5.4 along a, 5.0 along b and 5.2 along c). The mean ε₁ first rises through zero at 1.41 eV, but with an ε₂ of 20 that is too damped to count as a plasmon. The lowest zero that is sharp, or has little loss, is the plasmon at 20.18 eV.", "The mean ε₂ of the transitions between bands is already over 1 at 0.3 eV, the lowest energy that is looked at, so no onset is given. A clear window, in which it stays under 1 just above the plasmon, is looked for only where the plasmon lies under 5 eV.", "The absorption of a small sphere of it in water has no strong, clear peak between 0.5 and 5 eV, but rises to 55 μm² per μm³ by 5 eV. The sphere's plasmon needs ε₁ near −3.5 and a small ε₂.", "From 4.42 eV to 4.82 eV, ε₁ is negative for one polarisation and positive for another, and that is the widest of several such stretches. But to count as hyperbolic it has to be larger in size than ε₂ in both, and no such range is 0.05 eV wide. Within that stretch it comes nearest at 4.62 eV, where ε is −0.13 + 9.3i along a, 0.20 + 9.2i along b and −0.21 + 9.2i along c."]}, "run_times": {"this_property": ["r²SCAN single point with independent-particle optics (12 atoms, 420 k-points, 176 bands, k·p interpolation between the k-points): 4.2 min on 4 vCPUs (AMD EPYC)."]}}